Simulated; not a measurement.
{"formula": "MgCd2ZnSe4", "space_group": "I-4", "property": "point defect", "of": {"defect": "Ni on Mg's site"}, "method": {"name": "r²SCAN+rVV10 supercell at one k-point, searched from several starting structures in PBEsol, corrected for its size, and set against HSE06's band edges", "program": "VASP 6.6.1, with our DFT code for the band edges and the permittivity, and pydefect 0.10.1 for the correction", "known_error": "Twenty-nine levels of Ti to Cu, nearly all in tetrahedral semiconductors, were 0.2 eV from measured ones on average, but both in gaps of over 3.5 eV were 0.8 too high; formation energies were 0.5 eV off for Schottky and Frenkel pairs, nearly all in halides, and a like calculation of neutral oxygen vacancies was 0.8 eV off."}, "notes": ["Charges from +4 to −2 were calculated, in a supercell of 48 atoms whose images lie 11.1 Å apart. There, at one mean-value k-point, away from Γ, VASP relaxed 31 defect structures with PBEsol, and then, with r²SCAN+rVV10, the best at each charge that the defect held. A relaxation stops, often at its first step in the second functional, once it is predicted to gain under 4 meV more in the first or 8 meV in the second, and that gain is counted. One that runs out of steps may have up to 50 meV left. The size correction (after Kumagai and Oba) uses a static permittivity of 8.8.", "Where Ni has a partly filled d or f shell, its levels are less sure, since r²SCAN misplaces such a shell.", "The remaining notes are on the crystal's structure and ground state.", "The gap in r²SCAN+rVV10 is typically 20 to 30% too narrow, by our tests."], "caution": "Some of these results are doubtful; see the notes after them.", "structure": {"cell": {"a": 5.946, "c": 11.843}, "sites": [["Mg", "2a", 0, 0, 0], ["Cd", "2b", 0, 0, 0.5], ["Cd", "2c", 0, 0.5, 0.25], ["Zn", "2d", 0, 0.5, 0.75], ["Se", "8g", 0.2299, 0.2579, 0.8716]], "relaxed_in": "r²SCAN+rVV10", "starting_structure": "a calculated one from the Open Quantum Materials Database"}, "values": {"host_band_gap_eV": 2.23, "stable_charges": [1, 0, -1], "transition_levels": [{"charges": "+1/0", "above_valence_band_eV": 0.43, "below_conduction_band_eV": 1.8}, {"charges": "0/-1", "above_valence_band_eV": 2.04, "below_conduction_band_eV": 0.19}], "formation_energy_with_fermi_level_at_valence_band_top_eV": {"+2": 0.8, "+1": 0.11, "0": 0.54, "-1": 2.57, "-2": 5.79}, "formation_energy_with_fermi_level_in_mid_gap_eV": 0.54, "growth_for_these_energies": {"favours_the_defect": "most", "chemical_potentials_from_elements_at_0_K_eV": {"Ni": 0.0, "Mg": -2.23}, "in_equilibrium_with": ["the phases into which the crystal would decompose, in its place", "solid CdSe from the Materials Project", "solid ZnSe from the Materials Project", "solid NiSe from the Materials Project"]}, "unpaired_electrons": {"+1": 3, "0": 2, "-1": 1}, "capture_of_a_carrier": {"charge_before": 1, "captures": "electron", "zero_phonon_line_eV": 1.8, "relaxation_energy_eV": 0.25, "mean_phonon_energy_meV": 21, "huang_rhys_factor": 12.2, "classical_barrier_to_nonradiative_capture_eV": 2.36, "emission_peak_if_radiative_eV": 1.55, "emission_width_at_300_K_eV": 0.28}}, "ground_state": {"method": "r²SCAN+rVV10", "program": "our DFT code", "energy_above_hull_meV_per_atom": 12, "magnetic_order": "none"}, "notes_on_the_results": {"notes": ["Aligned by the mean electrostatic potential, HSE06's valence-band top lies 0.30 eV below r²SCAN+rVV10's, and its conduction-band bottom 0.21 eV above r²SCAN+rVV10's, whose gap is 1.72 eV with the supercell's settings. Unless it is said below, a deep level stays put while those edges move, so its depth changes by that edge's shift.", "At a charge of 0, with two unpaired electrons and 81% of the atoms' spin on one Ni, it has 4 Se at 2.42 Å, where Mg had 4 Se at 2.56 Å. At a charge of −1, with one unpaired electron and 91% of the atoms' spin on one Ni, it has 4 Se at 2.40 Å, where Mg had 4 Se at 2.56 Å. At a charge of +1, with three unpaired electrons and 60% of the atoms' spin on one Ni, it has 4 Se at 2.37 Å, where Mg had 4 Se at 2.56 Å.", "These energies put the crystal 12 meV per atom above its competing phases of other formulas, which is within the functional's error, so it is taken as level with them, which narrows the chemical potentials' range or fixes them.", "At a charge of +1 the defect can capture an electron from the conduction-band bottom, which frees 1.80 eV. The atoms then move, by 2.8 amu^½ Å in mass-weighted distance, and give 0.25 eV to phonons, so the emission peaks at 1.55 eV. Of that relaxation, 0.10 eV is the correction for the cell's size, mostly for the ions' polarisation beyond it. The motion and its forces are only those within the cell. By the forces that set off that motion, the phonons' mean energy is 21 meV, and so the Huang–Rhys factor is 12. That makes the band 0.17 eV wide at half its height in the cold, and 0.28 eV at 300 K. The two states' parabolas cross 2.4 eV up, which is the classical barrier to capture without light. Any error in HSE06's gap passes into these energies. Stiff modes rule the phonons' mean energy, so the Huang–Rhys factor is a lower bound. This isn't the light of a transition within Ni's own d or f shells, which wasn't calculated. In our tests in GaN, this method's emission peaks were 0.15 to 0.9 eV too low.", "These numbers aren't settled, and are only for information. With the Fermi level at the valence-band top, the formation energy came out at 1.86 eV at a charge of +4.", "At a charge of −2, where it isn't stable, the last carriers may be the band's own, which only so small a cell holds near the defect. The level (0/−1) lies inside r²SCAN's own conduction band, and would leave the gap if it moved with that edge to HSE06's. An electron that might trap itself beside it wasn't sought. Only the nearest neighbours are listed, so longer bonds may be left out."]}, "run_times": {"this_property": ["Our DFT code, r²SCAN single point, 2 runs (8 atoms): 6 s (4×4×4 k-mesh) and 14 s (200 k-points) on 4 vCPUs.", "Our DFT code, r²SCAN single point with band energies, 3 runs (8 atoms): from 11 s (4×4×4 k-mesh, bands at 62 k-points) to 14 s (5×5×5 k-mesh, bands at 4 k-points) on 4 vCPUs, summing to 39 s.", "Our DFT code, HSE06 single point (8 atoms, 4×4×4 k-mesh): 39 s on 16 vCPUs (AMD EPYC).", "Our DFT code, r²SCAN DFPT Γ-point phonons, permittivity and Born charges with their ground state (8 atoms, 75 k-points, further k-points of its own for the field's response): 43 s on 16 vCPUs (AMD EPYC).", "pydefect, finite-size charge corrections, 36 runs: 2 to 4 s each on 4 vCPUs, summing to 85 s.", "Its runs, timed or not, include those on the perfect crystal, and any on an element, but not those behind its hull of competing phases."]}}